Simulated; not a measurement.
{"formula": "SmCrO3", "space_group": "Pnma", "property": "relaxed structure and ground state", "method": {"name": "BLYP", "program": "our DFT code", "in_general": "The crystal is relaxed with density functional theory in our DFT code, a plane-wave PAW code, using BLYP, a GGA functional, with spin. DFT starts from a learned potential's guess (PET-MAD or PET-OMat) where that lies near the starting structure, and from the starting structure too where the guess goes far. A few collinear magnetic orders are tried wherever a moment survives, and the relaxation keeps the starting symmetry unless such an order lowers it. All this is at 0 K, for perfectly ordered crystals, without zero-point energy, spin–orbit coupling, a Hubbard U or long-range dispersion forces.", "caveats": ["Sm's empty 4f level may really lie below the conduction band, and narrow the gap.", "Holding 4f in the core can leave false steps in formation energy against La and Lu, which keep it in the valence. We haven't measured them in BLYP. A frozen 4f shell overstates the lanthanides' contraction. In our r²SCAN tests against measured cells, insulators' volumes were typically 2% too large with Pr or Nd and 1 to 2% too small with Dy to Tm, against 0.5% too large with Y, La or Lu.", "Our PAW files hold the 4f electrons of Sm in the core, as those of a trivalent ion, so its 4f moments and levels are left out unless a method treats that shell by name."]}, "notes": ["Sm is calculated as trivalent, with its 4f electrons held in the core, so their moment and levels are left out. Its PAW file is pslibrary's, regenerated by Quantum ESPRESSO 7.5's atomic code with an added f projector that was set by agreement with VASP.", "Holding 4f in the core can leave false steps in formation energy against La and Lu, which keep it in the valence. We haven't measured them in BLYP. A frozen 4f shell overstates the lanthanides' contraction. In our r²SCAN tests against measured cells, insulators' volumes were typically 2% too large with Pr or Nd and 1 to 2% too small with Dy to Tm, against 0.5% too large with Y, La or Lu. Sm's empty 4f level may really lie below the conduction band, and narrow the gap."], "values": {"volume_Å3_per_atom": 11.9, "density_g_per_cm3": 6.99, "formation_energy_eV_per_atom": -2.877, "band_gap_eV": 1.53, "least_direct_gap_eV": 1.55, "magnetic_order_without_4f_moments": "antiferromagnetic", "net_spin_moment_without_4f_moments_μB_per_formula_unit": 0.0, "largest_atomic_spin_moment_without_4f_moments_μB": 2.3}, "structure": {"cell": {"a": 5.651, "b": 7.763, "c": 5.424}, "sites": [["Sm", "4c", 0.0604, 0.25, 0.4855], ["Cr", "4a", 0, 0, 0], ["O", "4c", 0.4717, 0.25, 0.5939], ["O", "8d", 0.2038, 0.549, 0.7007]], "relaxed_in": "BLYP", "starting_structure": "a calculated one from the Materials Project", "before_relaxation": {"space_group": "Pnma", "cell": {"a": 5.547, "b": 7.654, "c": 5.352}, "sites": [["Sm", "4c", 0.058, 0.25, 0.4856], ["Cr", "4a", 0, 0, 0], ["O", "4c", 0.474, 0.25, 0.5926], ["O", "8d", 0.2038, 0.5486, 0.7014]]}}, "notes_on_the_results": {"notes": ["Relaxed SmCrO₃: space group Pnma, 20 atoms in the primitive cell, 11.90 Å³ per atom, 6.99 g/cm³", "Neighbours: Sm has 8 O at 2.34 to 2.72 Å [1 more O at 3.18 Å]. Cr has 6 O (2 at 2.01 and 4 at 2.03 Å) [CrO₆ octahedron]. O1 has 2 Cr at 2.01 Å (149° apart) and 2 Sm at 2.34 and 2.40 Å. O2 has 2 Cr at 2.03 Å (150° apart) and 3 Sm (1 at 2.38, 1 at 2.57 and 1 at 2.72 Å). The shortest Sm–Cr distance is 3.15 Å, Sm–Sm 3.81 Å and Cr–Cr 3.88 Å.", "Formation energy: −2.877 eV per atom, from rhombohedral Sm (space group R-3m), antiferromagnetic bcc Cr (space group Im-3m) and O₂ molecules.", "Magnetism: antiferromagnetic, with no net moment. Spins are opposed in all of the Cr–Cr pairs at 3.88 Å and in all at 3.92 Å. The spins form alternating (110) layers, 2.3 Å apart. The pairs that O bridges at over 140° are Cr–O–Cr at 3.88 Å (149°) and 3.92 Å (150°), all opposed. The moments within atomic spheres, whose radii are about 0.4 of each atom's shortest bond and so grow with it, are Cr ±2.30 μB. Sm's 4f moment is left out, since its 4f electrons are held in the core.", "This is the lowest state found from 18 collinear starts. On the structure relaxed from parallel spins, rougher runs with fewer k-points give the states these energies in meV per Cr, by the share of Cr–Cr pairs that are opposed: this order (all at 3.89 Å, all at 3.93 Å and none at 5.43 Å), −46; half at 3.89 Å, all at 3.93 Å and none at 5.43 Å, −38; none at 3.89 Å, all at 3.93 Å and none at 5.43 Å, −33; all at 3.89 Å, half at 3.93 Å and all at 5.43 Å, −32; parallel, 0. With each relaxed and with the full k-points, this state lies 49 meV per Cr below parallel spins. The list leaves out further states, from −31 up.", "Band gap (BLYP): 1.53 eV, indirect, from the zone-boundary point k = (0.5, 0, 0.5) to Γ. The least direct gap is 1.55 eV, at Γ. Here k is in the reciprocal axes of the conventional cell."]}, "run_times": {"this_calculation": ["The learned potential PET-OMat, first guess at the structure, which DFT may not use (20 atoms): 10 s on 4 vCPUs (AMD EPYC).", "Our DFT code, BLYP single point, 21 runs: from 4 s (20 atoms, 24 k-points, light settings) to 42 s (40 atoms, 16 k-points, spin-polarised, light settings) on 4 vCPUs, summing to 5.2 min.", "Our DFT code, BLYP single point, 2 runs (20 atoms, 180 k-points, spin-polarised): 14 to 15 s each on 16 vCPUs.", "Our DFT code, BLYP relaxation (20 atoms, 36 k-points, spin-polarised, 7 steps): 2.1 min on 4 vCPUs (Intel Xeon).", "Our DFT code, BLYP relaxation (20 atoms, 36 k-points, spin-polarised, 6 steps): 22 s on 16 vCPUs (AMD EPYC).", "Our DFT code, BLYP single point with band energies, 3 runs (20 atoms, 180 k-points, spin-polarised): from 13 s (bands at 20 k-points) to 33 s (bands at 92 k-points) on 16 vCPUs, summing to 77 s.", "Together these used 64 vCPU-minutes."]}}